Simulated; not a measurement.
{"series": "A molecule breaks one of a surface atom's bonds (the proton's relay: none; the surface: Si(100)-(2×1), with one OH and one H on each dimer, and every OH on the same side of the row; the site: 1; the bond: to *Si (a back bond); the atom's end groups: (OH); the atom's bonds to the solid: 3)", "what_changes": "the etchant", "about": "These values are gathered from the members' own records, and the series may have further members that aren't given here. A pair of members is compared in the methods that have both. The methods disagree on it if two put it in opposite orders, each by more than any stated margin, and it's otherwise too close to tell if one is within that margin. Signs are counted likewise. A percentage is null where the mean size is within the margin. Agreement between methods doesn't show that they're right.", "quantities": [{"quantity": "the barrier from the lowest earlier minimum on the surface to the saddle, in eV"}, {"quantity": "the largest rise on the whole way from the reactants to the products, any desorption included, in eV"}, {"quantity": "the saddle's energy from the gas, in eV"}, {"quantity": "the adsorption energy, in eV", "methods_and_checks": [{"for": ["HBr"], "about": "Plane-wave PAW DFT on slabs in the DFT code, with no zero-point terms. A learned potential proposed the structures, r²SCAN+rVV10 converged them, and any other method is a single point on those. Where 17 saddles from the same search were set against experiments, mostly for small molecules on silicon and metals, r²SCAN+rVV10's energy from the gas was off by 0.38 eV on average (70% of their mean size), and too low in 16. Against seven measured activation energies of eliminations from silanes, halodisilanes and germanes in the gas, r²SCAN+rVV10 with zero-point terms was off by 0.18 eV on average (8%), and missed our mark on the changes between like reactions (0.28 eV off, or about 100% of their mean size). On those molecules ωB97M-V (7%) and CCSD(T) (5%) met our marks. The highest step of one atom's removal didn't predict the measured activation energies of eight whole etches of Si and SiO₂, and missed our mark. Three of those, all by halogens or their atoms, had a stage for which no path to a stable product was found, and the other five were off by 0.8 eV on average (about 80%). RPBE has no dispersion term, so can put a state that dispersion binds, as it does a large adsorbed molecule, far too high. The methods' agreement is therefore also counted without it."}, {"for": ["HCl", "HF", "H₂O"], "about": "Plane-wave PAW DFT on slabs in the DFT code, with no zero-point terms. A learned potential proposed the structures, r²SCAN+rVV10 converged them, and any other method is a single point on those. Where 17 saddles from the same search were set against experiments, mostly for small molecules on silicon and metals, r²SCAN+rVV10's energy from the gas was off by 0.38 eV on average (70% of their mean size), and too low in 16. Against seven measured activation energies of eliminations from silanes, halodisilanes and germanes in the gas, r²SCAN+rVV10 with zero-point terms was off by 0.18 eV on average (8%), and missed our mark on the changes between like reactions (0.28 eV off, or about 100% of their mean size). On those molecules ωB97M-V (7%) and CCSD(T) (5%) met our marks. The highest step of one atom's removal didn't predict the measured activation energies of eight whole etches of Si and SiO₂, and missed our mark. Three of those, all by halogens or their atoms, had a stage for which no path to a stable product was found, and the other five were off by 0.8 eV on average (about 80%). RPBE has no dispersion term, so can put a state that dispersion binds, as it does a large adsorbed molecule, far too high. The methods' agreement is therefore also counted without it. A value “on a cluster” is a hybrid's on the slab, corrected to the named method on a cluster that is cut from it, and so isn't independent of that hybrid's."}]}, {"quantity": "the reaction energy, in eV", "methods_and_checks": [{"for": ["HBr"], "about": "Plane-wave PAW DFT on slabs in the DFT code, with no zero-point terms. A learned potential proposed the structures, r²SCAN+rVV10 converged them, and any other method is a single point on those. Where 17 saddles from the same search were set against experiments, mostly for small molecules on silicon and metals, r²SCAN+rVV10's energy from the gas was off by 0.38 eV on average (70% of their mean size), and too low in 16. Against seven measured activation energies of eliminations from silanes, halodisilanes and germanes in the gas, r²SCAN+rVV10 with zero-point terms was off by 0.18 eV on average (8%), and missed our mark on the changes between like reactions (0.28 eV off, or about 100% of their mean size). On those molecules ωB97M-V (7%) and CCSD(T) (5%) met our marks. The highest step of one atom's removal didn't predict the measured activation energies of eight whole etches of Si and SiO₂, and missed our mark. Three of those, all by halogens or their atoms, had a stage for which no path to a stable product was found, and the other five were off by 0.8 eV on average (about 80%). RPBE has no dispersion term, so can put a state that dispersion binds, as it does a large adsorbed molecule, far too high. The methods' agreement is therefore also counted without it."}, {"for": ["HCl", "HF", "H₂O"], "about": "Plane-wave PAW DFT on slabs in the DFT code, with no zero-point terms. A learned potential proposed the structures, r²SCAN+rVV10 converged them, and any other method is a single point on those. Where 17 saddles from the same search were set against experiments, mostly for small molecules on silicon and metals, r²SCAN+rVV10's energy from the gas was off by 0.38 eV on average (70% of their mean size), and too low in 16. Against seven measured activation energies of eliminations from silanes, halodisilanes and germanes in the gas, r²SCAN+rVV10 with zero-point terms was off by 0.18 eV on average (8%), and missed our mark on the changes between like reactions (0.28 eV off, or about 100% of their mean size). On those molecules ωB97M-V (7%) and CCSD(T) (5%) met our marks. The highest step of one atom's removal didn't predict the measured activation energies of eight whole etches of Si and SiO₂, and missed our mark. Three of those, all by halogens or their atoms, had a stage for which no path to a stable product was found, and the other five were off by 0.8 eV on average (about 80%). RPBE has no dispersion term, so can put a state that dispersion binds, as it does a large adsorbed molecule, far too high. The methods' agreement is therefore also counted without it. A value “on a cluster” is a hybrid's on the slab, corrected to the named method on a cluster that is cut from it, and so isn't independent of that hybrid's."}], "agreement": {"margin": 0.03, "all methods but RPBE and CCSD(T) on a cluster": {"on_each_pair's_order": {"agree": 3, "disagree": 0, "too_close_to_tell": 3}}, "all methods": {"on_each_pair's_order": {"agree": 3, "disagree": 0, "too_close_to_tell": 3}}, "HSE06-D3(BJ) against r²SCAN+rVV10": {"on_each_pair's_order": {"agree": 3, "disagree": 0, "too_close_to_tell": 3}, "mean_difference": 0.15, "mean_absolute_difference_as_percent_of_the_mean_size": 21.2}, "rev-vdW-DF2 against r²SCAN+rVV10": {"on_each_pair's_order": {"agree": 3, "disagree": 0, "too_close_to_tell": 3}, "mean_difference": 0.095, "mean_absolute_difference_as_percent_of_the_mean_size": 13.4}, "ωB97M-V against r²SCAN+rVV10": {"on_each_pair's_order": {"agree": 3, "disagree": 0, "too_close_to_tell": 3}, "mean_difference": -0.0375, "mean_absolute_difference_as_percent_of_the_mean_size": 5.3}, "RPBE against r²SCAN+rVV10": {"on_each_pair's_order": {"agree": 3, "disagree": 0, "too_close_to_tell": 3}, "mean_difference": 0.672, "mean_absolute_difference_as_percent_of_the_mean_size": 95.1}, "CCSD(T) on a cluster against r²SCAN+rVV10": {"on_each_pair's_order": {"agree": 2, "disagree": 0, "too_close_to_tell": 1}, "mean_difference": 0.08, "mean_absolute_difference_as_percent_of_the_mean_size": 10.9}}}]}